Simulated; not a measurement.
{"material": "SrTiO₃/PbZr₀.₅Sn₀.₅O₃ on KTaO₃(001)", "family": "junctions of perovskite oxides", "design": {"substrate": "KTaO3", "face": "001", "first": "SrTiO3", "second": "PbZr0.5Sn0.5O3"}, "junction": "SrTiO₃/PbZr₀.₅Sn₀.₅O₃ on KTaO₃(001)", "structure": "perovskite", "substrate": "KTaO₃", "face": "(001)", "method": {"program": "dft", "version": "0.2.0 for most permittivities and relaxations of superlattices", "settings": "PAW at 520 eV. Each layer is relaxed in r²SCAN as a strained bulk crystal. Its band edges are those of a dielectric-dependent hybrid, which is PBE0 with its share of exact exchange set once to the inverse of the layer's electronic permittivity in r²SCAN. r²SCAN adds the shifts from a finer k-mesh and from spin–orbit coupling. The potentials at the atoms of an r²SCAN superlattice line up the two layers, whose middles are held while the interfaces relax, and the barriers are the mean of its two interfaces'."}, "check_against_measurements": {"summary": "The barrier for holes was compared with five measured junctions (Schafranek et al., 2011; Treske et al., 2015; Baniecki et al., 2017; Kim et al., 2019; Hoffmann et al., 2026), which are too few for a verdict. Two of the five are photoemission values that their authors think 0.3 and 0.4 eV too small, and two more junctions were left out since laboratories disagree. Its mean error was 0.58 eV in a value, more than the measured values' mean size of 0.34 eV, and 0.43 eV in a change between two junctions, which beats predicting no change (0.73 eV) only through one of the five. Two barriers calculated as 1.1 eV were measured as 0.16 and 0.30 eV, and one calculated as −0.54 eV as 0.15 eV. HSE06, which hadn't been chosen beforehand, did better on the same five, with 0.37 eV in a value and 0.16 eV in a change. The barrier for electrons did worse than predicting no change, with a mean error of 1.2 eV on six junctions, whose values were derived from valence offsets and gaps, or from tunnelling fits that their authors call underestimates (Kim et al., 2017 and 2019; Cho et al., 2021). Alloys and the gaps are unchecked.", "properties": {"barrier for holes": {"bar": "missed, with too few cases, an error in a change of 0.43 eV, against a bar of 0.35 and 0.73 for predicting no change, and an error in a value of 0.58 eV, against a bar of 0.17", "least_change_taken_as_resolved": "0.75 eV"}}, "failed": {"barrier for electrons": "an error in a change of 0.83 eV, against a bar of 0.13 and 0.27 for predicting no change"}}, "warnings": "An alloy is one small ordered cell, the interfaces are undoped, and the atoms don't vibrate. Whether a layer could be grown, or would relax its strain, separate or take another structure, is untested. Each bulk layer keeps a centre of inversion, so a ferroelectric is calculated unpolarised. The superlattice's free planes can polarise. In five junctions with a titanate, barring their moves in the plane changed the r²SCAN line-up by up to 0.05 eV. Relaxed in the DFT code's r²SCAN, eleven alloys' lattice constants lay from 0.1% below to 0.8% above the interpolated ones, so an alloy's strains can be out by that much. Two B cations in equal amounts are in rock-salt order, whose gap may be far from a random alloy's. The layers share an AO plane at one interface and a BO₂ plane at the other, and the barriers are the mean of the two. Those planes leave no charge even where the cations' valences differ, so any electron gas is left out.", "definitions": "The barrier for electrons is the second layer's conduction edge less the first's, and that for holes is the first's valence edge less the second's. Of the four methods, the last is the result, and the only one that the check against measurements speaks of. The substrate only sets the lattice in the plane. Strain is positive under tension, against a lattice that in an alloy is interpolated linearly between calculated ones.", "barriers_from_the_first_layer_into_the_second_eV": {"r²SCAN": {"electrons": 0.659, "holes": -0.207}, "HSE06": {"electrons": 0.373, "holes": -0.424}, "dielectric-dependent hybrid": {"electrons": 0.413, "holes": -0.373}, "that hybrid with spin–orbit coupling": {"electrons": 0.089, "holes": -0.36}}, "calculated_alignment": "between straddling and staggered, as one barrier is under 0.1 eV", "layers": [{"material": "SrTiO₃", "is_an_ordered_model_of_an_alloy": false, "strains_along_the_cell_vectors_in_the_plane_percent": [2.15, 2.15], "principal_strains_in_the_plane_percent": [2.15, 2.15], "strain_along_the_growth_percent": -1.34, "mean_bonds_A": {"Ti–O": 1.976}, "mean_B_O_B_angles_degrees": {"in the plane": 174.3, "across the plane": 171.3}, "electronic_permittivity_r2scan": 5.69, "share_of_exact_exchange": 0.176, "orbitals_of_the_edges_r2scan": {"valence": {"O 2p": 0.998}, "conduction": {"O 2p": 0.008, "Ti 3d": 0.992}}, "gap_eV": {"r²SCAN": 2.226, "HSE06": 3.309, "dielectric-dependent hybrid": 3.376, "that hybrid with spin–orbit coupling": 3.371}, "structure_before_relaxing_A": {"symbols": ["O", "O", "O", "O", "O", "O", "O", "O", "O", "O", "O", "O", "Ti", "Ti", "Ti", "Ti", "Sr", "Sr", "Sr", "Sr"], "cell": [[5.643, 0.0, 0.0], [0.0, 5.643, 0.0], [0.0, 0.0, 7.712735]], "positions": [[1.269675, 1.551825, -0.192821], [4.091175, 1.269675, 0.192821], [1.551825, 4.373325, -0.192821], [4.373325, 4.091175, 0.192821], [0.282146, 0.0, 1.928184], [2.539354, 2.8215, 1.928184], [1.269675, 1.551825, 4.049189], [4.091175, 1.269675, 3.663546], [1.551825, 4.373325, 4.049189], [4.373325, 4.091175, 3.663546], [-0.282146, 0.0, 5.784551], [3.103646, 2.8215, 5.784551], [0.0, 0.0, 0.0], [2.8215, 2.8215, 0.0], [0.0, 0.0, 3.856367], [2.8215, 2.8215, 3.856367], [2.8215, 0.0, 1.928184], [0.0, 2.8215, 1.928184], [2.8215, 0.0, 5.784551], [0.0, 2.8215, 5.784551]]}, "structure_after_relaxing_A": {"symbols": ["O", "O", "O", "O", "O", "O", "O", "O", "O", "O", "O", "O", "Ti", "Ti", "Ti", "Ti", "Sr", "Sr", "Sr", "Sr"], "cell": [[5.643, 0.0, 0.0], [0.0, 5.643, 0.0], [0.0, 0.0, 7.70737]], "positions": [[1.410666, 1.41084, 7.608095], [4.232166, 1.41066, 0.099275], [1.410834, 4.23234, 7.608095], [4.232334, 4.23216, 0.099275], [0.146539, 3e-05, 1.926843], [2.674961, 2.82153, 1.926843], [1.410666, 1.41084, 3.95296], [4.232166, 1.41066, 3.75441], [1.410834, 4.23234, 3.95296], [4.232334, 4.23216, 3.75441], [5.496461, -3e-05, 5.780528], [2.968039, 2.82147, 5.780528], [0.0, 0.0, 0.0], [2.8215, 2.8215, 0.0], [0.0, -0.0, 3.853685], [2.8215, 2.8215, 3.853685], [2.817383, -4.8e-05, 1.926843], [0.004117, 2.821452, 1.926843], [2.825617, 4.8e-05, 5.780528], [-0.004117, 2.821548, 5.780528]]}}, {"material": "PbZr₀.₅Sn₀.₅O₃", "is_an_ordered_model_of_an_alloy": true, "strains_along_the_cell_vectors_in_the_plane_percent": [-2.74, -2.74], "principal_strains_in_the_plane_percent": [-2.74, -2.74], "strain_along_the_growth_percent": 2.9, "mean_bonds_A": {"Zr–O": 2.084, "Sn–O": 2.053}, "mean_B_O_B_angles_degrees": {"in the plane": 155.8, "across the plane": 167.3}, "electronic_permittivity_r2scan": 5.72, "share_of_exact_exchange": 0.175, "orbitals_of_the_edges_r2scan": {"valence": {"O 2p": 0.734, "Pb 6s": 0.248, "Pb 6p": 0.009}, "conduction": {"O 2s": 0.159, "O 2p": 0.047, "Zr 4d": 0.036, "Pb 6p": 0.748}}, "gap_eV": {"r²SCAN": 2.679, "HSE06": 3.258, "dielectric-dependent hybrid": 3.416, "that hybrid with spin–orbit coupling": 3.101}, "structure_before_relaxing_A": {"symbols": ["O", "O", "O", "O", "O", "O", "O", "O", "O", "O", "O", "O", "Zr", "Sn", "Sn", "Zr", "Pb", "Pb", "Pb", "Pb"], "cell": [[5.643, 0.0, 0.0], [0.0, 5.643, 0.0], [0.0, 0.0, 8.343958]], "positions": [[1.269675, 1.551825, -0.20858], [4.091175, 1.269675, 0.20858], [1.551825, 4.373325, -0.20858], [4.373325, 4.091175, 0.20858], [0.282175, 0.0, 2.08599], [2.539325, 2.8215, 2.08599], [1.551825, 1.269675, 4.380559], [4.373325, 1.551825, 3.963399], [1.269675, 4.091175, 4.380559], [4.091175, 4.373325, 3.963399], [-0.282175, 0.0, 6.257969], [3.103675, 2.8215, 6.257969], [0.0, 0.0, 0.0], [2.8215, 2.8215, 0.0], [0.0, 0.0, 4.171979], [2.8215, 2.8215, 4.171979], [2.8215, 0.0, 2.08599], [0.0, 2.8215, 2.08599], [2.8215, 0.0, 6.257969], [0.0, 2.8215, 6.257969]]}, "structure_after_relaxing_A": {"symbols": ["O", "O", "O", "O", "O", "O", "O", "O", "O", "O", "O", "O", "Zr", "Sn", "Sn", "Zr", "Pb", "Pb", "Pb", "Pb"], "cell": [[5.643, 0.0, 0.0], [0.0, 5.643, 0.0], [-0.03418, -0.049884, 8.443845]], "positions": [[1.092128, 1.670752, 8.435333], [3.935145, 1.136662, 0.161444], [1.673675, 4.456454, 8.2824], [4.516693, 3.922365, 0.008511], [0.161174, -0.175407, 2.123645], [2.643236, 2.971965, 2.098277], [1.678103, 1.075923, 4.230434], [4.512265, 1.659896, 4.060478], [1.096555, 3.933221, 4.383367], [3.930718, 4.517194, 4.213411], [5.447646, 0.125523, 6.3202], [2.965584, 2.621152, 6.345567], [-0.0, 0.0, -0.0], [2.8215, 2.8215, 0.0], [-0.01709, -0.024942, 4.221922], [2.80441, 2.796558, 4.221922], [2.760275, -0.068867, 2.133112], [0.044135, 2.865425, 2.08881], [2.848545, 0.018983, 6.310732], [-0.078315, 2.727692, 6.355035]]}}], "superlattice": {"thicknesses_A": {"PbZr₀.₅Sn₀.₅O₃": 23.2, "SrTiO₃": 25.0}, "atoms_held": [1, 3, 6, 8, 11, 14, 17, 20, 23, 26, 29, 31, 34, 36, 39, 42, 45, 48, 51, 53, 56, 59, 63, 66, 70, 73, 76, 79, 82, 85, 89, 92, 95, 98, 102, 105, 108, 111, 115, 118], "structure_before_relaxing_A": {"symbols": ["O", "O", "O", "O", "O", "O", "O", "O", "O", "O", "O", "O", "O", "O", "O", "O", "O", "O", "O", "O", "O", "O", "O", "O", "O", "O", "O", "O", "O", "O", "O", "O", "O", "Zr", "Zr", "Zr", "Sn", "Sn", "Sn", "Sn", "Sn", "Zr", "Zr", "Zr", "Pb", "Pb", "Pb", "Pb", "Pb", "Pb", "Pb", "Pb", "Pb", "Pb", "Pb", "O", "O", "O", "O", "O", "O", "O", "O", "O", "O", "O", "O", "O", "O", "O", "O", "O", "O", "O", "O", "O", "O", "O", "O", "O", "O", "O", "O", "O", "O", "O", "O", "O", "O", "O", "O", "O", "O", "O", "Ti", "Ti", "Ti", "Ti", "Ti", "Ti", "Ti", "Ti", "Ti", "Ti", "Ti", "Ti", "Ti", "Sr", "Sr", "Sr", "Sr", "Sr", "Sr", "Sr", "Sr", "Sr", "Sr", "Sr", "Sr", "Sr"], "cell": [[5.643, 0.0, 0.0], [0.0, 5.643, 0.0], [-0.093995, -0.137181, 48.269526]], "positions": [[1.032313, 1.583455, 48.261014], [1.092128, 1.670752, 8.435333], [1.057948, 1.620868, 16.879178], [3.900965, 1.086778, 8.605289], [3.866785, 1.036894, 17.049134], [1.61386, 4.369157, 48.108082], [1.673675, 4.456454, 8.2824], [1.639495, 4.40657, 16.726245], [4.482513, 3.872481, 8.452356], [4.448333, 3.822597, 16.896201], [0.161174, 5.467593, 2.123645], [0.126994, 5.417709, 10.56749], [0.092814, 5.367825, 19.011335], [2.643236, 2.971965, 2.098277], [2.609056, 2.922081, 10.542122], [2.574876, 2.872197, 18.985967], [1.678103, 1.075923, 4.230434], [1.643923, 1.026039, 12.674279], [1.609743, 0.976155, 21.118124], [4.512265, 1.659896, 4.060478], [4.478085, 1.610012, 12.504323], [4.443905, 1.560128, 20.948168], [1.096555, 3.933221, 4.383367], [1.062375, 3.883337, 12.827212], [1.028195, 3.833453, 21.271057], [3.930718, 4.517194, 4.213411], [3.896538, 4.46731, 12.657256], [3.862358, 4.417426, 21.101101], [5.447646, 0.125523, 6.3202], [5.413466, 0.075639, 14.764045], [2.965584, 2.621152, 6.345567], [2.931404, 2.571268, 14.789412], [2.897224, 2.521384, 23.233257], [-0.0, -0.0, 0.0], [5.60882, 5.593116, 8.443845], [5.57464, 5.543232, 16.88769], [2.78732, 2.771616, 8.443845], [2.75314, 2.721732, 16.88769], [5.62591, 5.618058, 4.221922], [5.59173, 5.568174, 12.665767], [5.55755, 5.51829, 21.109612], [2.80441, 2.796558, 4.221922], [2.77023, 2.746674, 12.665767], [2.73605, 2.69679, 21.109612], [2.760275, 5.574133, 2.133112], [2.726095, 5.524249, 10.576957], [2.691915, 5.474365, 19.020802], [0.044135, 2.865425, 2.08881], [0.009955, 2.815541, 10.532655], [-0.024225, 2.765657, 18.9765], [2.848545, 0.018983, 6.310732], [2.814365, -0.030901, 14.754577], [5.564685, 2.727692, 6.355035], [5.530505, 2.677808, 14.79888], [5.496325, 2.627924, 23.242725], [1.316671, 1.273659, 25.048141], [1.316671, 1.273659, 32.755511], [1.316671, 1.273659, 40.462881], [4.138171, 1.273479, 25.246691], [4.138171, 1.273479, 32.954061], [4.138171, 1.273479, 40.661431], [4.232166, 1.41066, 0.099275], [1.316839, 4.095159, 25.048141], [1.316839, 4.095159, 32.755511], [1.316839, 4.095159, 40.462881], [4.138339, 4.094979, 25.246691], [4.138339, 4.094979, 32.954061], [4.138339, 4.094979, 40.661431], [4.232334, 4.23216, 0.099275], [0.052544, 5.505849, 27.074259], [0.052544, 5.505849, 34.781629], [0.052544, 5.505849, 42.488999], [2.580966, 2.684349, 27.074259], [2.580966, 2.684349, 34.781629], [2.580966, 2.684349, 42.488999], [1.316671, 1.273659, 29.100376], [1.316671, 1.273659, 36.807746], [1.316671, 1.273659, 44.515116], [4.138171, 1.273479, 28.901826], [4.138171, 1.273479, 36.609196], [4.138171, 1.273479, 44.316566], [1.316839, 4.095159, 29.100376], [1.316839, 4.095159, 36.807746], [1.316839, 4.095159, 44.515116], [4.138339, 4.094979, 28.901826], [4.138339, 4.094979, 36.609196], [4.138339, 4.094979, 44.316566], [5.402466, 5.505789, 23.220574], [5.402466, 5.505789, 30.927944], [5.402466, 5.505789, 38.635314], [5.402466, 5.505789, 46.342684], [2.874044, 2.684289, 30.927944], [2.874044, 2.684289, 38.635314], [2.874044, 2.684289, 46.342684], [5.549005, 5.505819, 25.147416], [5.549005, 5.505819, 32.854786], [5.549005, 5.505819, 40.562156], [2.727505, 2.684319, 25.147416], [2.727505, 2.684319, 32.854786], [2.727505, 2.684319, 40.562156], [2.8215, 2.8215, -0.0], [5.549005, 5.505819, 29.001101], [5.549005, 5.505819, 36.708471], [5.549005, 5.505819, 44.415841], [2.727505, 2.684319, 29.001101], [2.727505, 2.684319, 36.708471], [2.727505, 2.684319, 44.415841], [2.723388, 5.505771, 27.074259], [2.723388, 5.505771, 34.781629], [2.723388, 5.505771, 42.488999], [5.553122, 2.684271, 27.074259], [5.553122, 2.684271, 34.781629], [5.553122, 2.684271, 42.488999], [2.731622, 5.505867, 23.220574], [2.731622, 5.505867, 30.927944], [2.731622, 5.505867, 38.635314], [2.731622, 5.505867, 46.342684], [5.544888, 2.684367, 30.927944], [5.544888, 2.684367, 38.635314], [5.544888, 2.684367, 46.342684]]}, "structure_after_relaxing_A": {"symbols": ["O", "O", "O", "O", "O", "O", "O", "O", "O", "O", "O", "O", "O", "O", "O", "O", "O", "O", "O", "O", "O", "O", "O", "O", "O", "O", "O", "O", "O", "O", "O", "O", "O", "Zr", "Zr", "Zr", "Sn", "Sn", "Sn", "Sn", "Sn", "Zr", "Zr", "Zr", "Pb", "Pb", "Pb", "Pb", "Pb", "Pb", "Pb", "Pb", "Pb", "Pb", "Pb", "O", "O", "O", "O", "O", "O", "O", "O", "O", "O", "O", "O", "O", "O", "O", "O", "O", "O", "O", "O", "O", "O", "O", "O", "O", "O", "O", "O", "O", "O", "O", "O", "O", "O", "O", "O", "O", "O", "O", "Ti", "Ti", "Ti", "Ti", "Ti", "Ti", "Ti", "Ti", "Ti", "Ti", "Ti", "Ti", "Ti", "Sr", "Sr", "Sr", "Sr", "Sr", "Sr", "Sr", "Sr", "Sr", "Sr", "Sr", "Sr", "Sr"], "cell": [[5.643, 0.0, 0.0], [0.0, 5.643, 0.0], [-0.093995, -0.137181, 48.269526]], "positions": [[1.161686, 1.504089, 48.216507], [1.092128, 1.670752, 8.435333], [1.051796, 1.625325, 16.880172], [3.900965, 1.086778, 8.605289], [3.867458, 1.038713, 17.047943], [1.53967, 4.231787, 48.155495], [1.673675, 4.456454, 8.2824], [1.634723, 4.404762, 16.721331], [4.482513, 3.872481, 8.452356], [4.448845, 3.820487, 16.899528], [0.182978, 5.472643, 2.175386], [0.126994, 5.417709, 10.56749], [0.090075, 5.372347, 19.014173], [2.621198, 2.897485, 2.080754], [2.609056, 2.922081, 10.542122], [2.575091, 2.871818, 18.978919], [1.701083, 1.054811, 4.251462], [1.643923, 1.026039, 12.674279], [1.620921, 0.960778, 21.148182], [4.525245, 1.659051, 4.057066], [4.478085, 1.610012, 12.504323], [4.456442, 1.572164, 20.97938], [1.093028, 3.915368, 4.385025], [1.062375, 3.883337, 12.827212], [1.031422, 3.837577, 21.284646], [3.935418, 4.513119, 4.189193], [3.896538, 4.46731, 12.657256], [3.838469, 4.436898, 21.111242], [5.450772, 0.111329, 6.325742], [5.413466, 0.075639, 14.764045], [2.973802, 2.618448, 6.344113], [2.931404, 2.571268, 14.789412], [2.915202, 2.628907, 23.204508], [-0.012112, 0.03226, 0.098449], [5.60882, 5.593116, 8.443845], [5.573372, 5.543637, 16.887505], [2.78732, 2.771616, 8.443845], [2.750779, 2.721556, 16.88513], [5.635172, 5.615693, 4.246466], [5.59173, 5.568174, 12.665767], [5.548001, 5.51185, 21.108656], [2.806931, 2.793713, 4.204219], [2.77023, 2.746674, 12.665767], [2.723237, 2.690326, 21.098347], [2.78538, 5.60815, 2.129483], [2.726095, 5.524249, 10.576957], [2.69001, 5.469114, 19.04919], [0.058027, 2.876091, 2.086904], [0.009955, 2.815541, 10.532655], [-0.034009, 2.762123, 18.962248], [2.846445, 0.022889, 6.314963], [2.814365, -0.030901, 14.754577], [5.560287, 2.734881, 6.357922], [5.530505, 2.677808, 14.79888], [5.419808, 2.586774, 23.232571], [1.352108, 1.305554, 25.125906], [1.316671, 1.273659, 32.755511], [1.334013, 1.206313, 40.459133], [4.142947, 1.235862, 25.284425], [4.138171, 1.273479, 32.954061], [4.189256, 1.280334, 40.671049], [3.974491, 1.25283, 0.178776], [1.393754, 4.129051, 25.054209], [1.316839, 4.095159, 32.755511], [1.290432, 4.026353, 40.450497], [4.198661, 4.101086, 25.215165], [4.138339, 4.094979, 32.954061], [4.079079, 4.10344, 40.666922], [4.379009, 3.976255, 0.134826], [0.059159, 5.5078, 27.071666], [0.052544, 5.505849, 34.781629], [0.064943, 5.443426, 42.482581], [2.630446, 2.759555, 27.078308], [2.580966, 2.684349, 34.781629], [2.558003, 2.639727, 42.490346], [1.328604, 1.318858, 29.077895], [1.316671, 1.273659, 36.807746], [1.313274, 1.233369, 44.514261], [4.118633, 1.301308, 28.89842], [4.138171, 1.273479, 36.609196], [4.176616, 1.279209, 44.283546], [1.309417, 4.136212, 29.113593], [1.316839, 4.095159, 36.807746], [1.314252, 4.054861, 44.530447], [4.162552, 4.126713, 28.925313], [4.138339, 4.094979, 36.609196], [4.089736, 4.094805, 44.300894], [5.454349, 5.646731, 23.199419], [5.408388, 5.547505, 30.930438], [5.402466, 5.505789, 38.635314], [5.358391, 5.477812, 46.309963], [2.874006, 2.705416, 30.92995], [2.874044, 2.684289, 38.635314], [2.88984, 2.626531, 46.357246], [5.438234, 5.47396, 25.150189], [5.549005, 5.505819, 32.854786], [5.551244, 5.632716, 40.560849], [2.604643, 2.659731, 25.147182], [2.727505, 2.684319, 32.854786], [2.719453, 2.812197, 40.569172], [2.822411, 2.854209, 0.054413], [5.538293, 5.381259, 29.000535], [5.549005, 5.505819, 36.708471], [5.54649, 5.656122, 44.397205], [2.718338, 2.566265, 29.001523], [2.727505, 2.684319, 36.708471], [2.724592, 2.830477, 44.425907], [2.678581, 5.442551, 27.082918], [2.723388, 5.505771, 34.781629], [2.720726, 5.624333, 42.481012], [5.505281, 2.616299, 27.078425], [5.553122, 2.684271, 34.781629], [5.553327, 2.805025, 42.481155], [2.665306, 5.473203, 23.245412], [2.731724, 5.458424, 30.942013], [2.731622, 5.505867, 38.635314], [2.731662, 5.612474, 46.316717], [5.540447, 2.633355, 30.939594], [5.544888, 2.684367, 38.635314], [5.545125, 2.781774, 46.316668]]}}, "run_times": ["r²SCAN relaxation of a strained layer in the DFT code, 4 runs (20 atoms): 23 to 59 s each on 16 vCPUs (AMD EPYC, Intel Xeon).", "r²SCAN bands and permittivity of a strained layer in the DFT code, 2 runs (20 atoms): 62 to 149 s each on 16 vCPUs (AMD EPYC).", "r²SCAN, HSE06, dielectric-dependent hybrid and spin–orbit levels of a strained layer in the DFT code, 2 runs (20 atoms): 100 to 220 s each on 16 vCPUs (AMD EPYC).", "r²SCAN relaxation of the superlattice (120 atoms): 384 s on 16 vCPUs (Intel Xeon)."]}